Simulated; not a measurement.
{"fragment": "CH3CH2C(O)CHCCHC", "formula": "C7H7O", "face": "Ir(211)", "about": "Part of a network of reactions for the thermal atomic layer deposition of Ir on itself. The slab was cut from the crystal at rev-vdW-DF2's lattice (a = 3.859 Å), and is 8.5 Å thick, with its lowest 50% of atoms held. It has (111) terraces three atoms wide, between (100) steps. In rev-vdW-DF2's tests of this slab with Cl, CO and an adatom, a finer k-mesh than the energies' moved an energy of adsorption by up to 0.008 eV (0.4%), a wider cell (where the site was the same) by 0.009 eV (0.5%), and more held layers by 0.02 eV (1.2%), where the percentages are of those energies' mean size.", "method": "Plane-wave PAW DFT. rev-vdW-DF2 made the structures and vibrations, from starts that learned potentials proposed, and r²SCAN+rVV10, optB88-vdW and RPBE are single points on those structures. optB88-vdW is close kin to rev-vdW-DF2, so their agreement shows little, and RPBE has no dispersion, so it binds large fragments too weakly. A star marks what is adsorbed. Each fragment is alone in its cell on a clean face, where a film that grows is crowded and rough. Energies are electronic, with no zero-point energy unless they say so. The slab is Ir72, with its lowest 36 atoms held, in a cell of 1.09 nm² by 27.5 Å, with a dipole correction. Its k-mesh is 2×2 shifted for structures and 3×3 shifted for energies, which are extrapolated from a Gaussian smearing of 0.2 eV. Each energy had a search for lower electronic states. rev-vdW-DF2's also tested for a magnet, and the other methods have spin only where it found one. Free molecules and solids were relaxed in rev-vdW-DF2 too, in cells and meshes of their own, and each method has one cutoff for them and the slab. Atoms count as bonded within 1.22 times the sum of their covalent radii plus 0.1 Å, and hollows of different stacking aren't told apart. Wavenumbers are with the slab held still, so by the reduced mass the stretch of a bond to one of its atoms is too low, by up to about half where that atom is much the lighter.", "search": "The learned potential PET-MAD relaxed 112 starts, which were made by docking it at random sites. It then tried 96 changes to the lowest. Another learned potential relaxed 144 more starts. DFT relaxed 5 of the proposed structures.", "known_errors": ["Against 9 binding energies of H, O and small molecules on Ru, Rh and Ir, derived from measurements, the mean absolute error was 0.33 eV (29% of the mean size) in rev-vdW-DF2, 0.49 (43%) in r²SCAN+rVV10, 0.33 (29%) in optB88-vdW and 0.29 (25%) in RPBE. In rev-vdW-DF2, all of them were too strong. RPBE's error is mostly that of NH₃ and two alkanes, which it binds too weakly or not at all. In rev-vdW-DF2, 7 differences between them of over 0.2 eV (0.61 on average) were 25% off, and 100% had the right sign. So rev-vdW-DF2 missed our pass mark (0.2 eV and 25%, with differences under 50% off and 85% right in sign). Trends between faces are barely tested. No measured case had a halogen, a precursor or a large ligand, or was on Mo or a compound.", "A random 75 early fragments were searched again, about three times as hard and from another seed. In rev-vdW-DF2 that found a state over 0.1 eV lower (3% of a mean formation energy) in 6 of them, by at most 0.8 eV. The larger ones among them had had about 50 to 65 starts on PET-MAD, where later ones have 112."], "first_starts_that_became_something_else_on_PET-MAD": {"CH3CH2C(O)CHCCCH*": 1}, "formation_energy_eV": {"reaction": "7 CH4(g) + H2O(g) → CH3CH2C(O)CHCCHC* + 11.5 H2(g)", "rev-vdW-DF2": 5.6, "r²SCAN+rVV10": 6.09, "optB88-vdW": 5.68, "RPBE": 8.15, "range": "2.55 eV, 40% of their mean size (0.49 eV without RPBE)", "signs": "agree"}, "in_rev-vdW-DF2": {"bonded": "C to 3 Ir; C to 1 Ir (×2); C to 2 Ir; O to 1 Ir", "bonds_to_the_slab_Å": {"C1–Ir(s)": [2.0, 2.02, 2.09], "C2–Ir(s)": [2.37], "C4–Ir(s)": [2.01, 2.12], "C5–Ir(s)": [2.21], "O8–Ir(s)": [2.11]}, "own_bonds_Å": {"C1–C2": 1.44, "C2–C4": 1.45, "C4–C5": 1.47, "C5–C7": 1.46, "C7–O8": 1.26, "C7–C9": 1.51, "C9–C12": 1.52}, "bader_charge_e": -0.72, "bader_charges_e": {"C1": -0.36, "C2": -0.04, "C4": -0.23, "C5": -0.12, "C7": 0.82, "O8": -1.06, "C9": 0.03, "C12": 0.04}, "work_function_eV": {"clean": 5.53, "with_it": 4.44}, "d_band_centre_of_the_bonded_atoms_when_clean_eV": -2.13, "largest_move_of_a_slab_atom_Å": 0.19, "wavenumbers_cm-1": "22 81 88 160 193 236 259 284 309 372 409 419 485 530 542 549 671 680 770 796 859 889 983 1028 1046 1099 1119 1140 1168 1231 1297 1302 1362 1369 1386 1441 1447 1499 2915 2939 2957 3011 3017 3018 3032", "poses_and_their_eV_above_it_on_the_structures_mesh": [["C to 3 Ir; C to 1 Ir (×2); C to 2 Ir; O to 1 Ir", 0.0], ["C to 3 Ir; C to 2 Ir; C to 1 Ir; O to 1 Ir", 0.05], ["C to 3 Ir; C to 1 Ir (×2); O to 1 Ir", 0.17], ["C to 3 Ir; C to 2 Ir; C to 1 Ir; O to 1 Ir", 0.38]], "structure_Å": "C1 0.00 0.00 0.16; C2 -0.89 -0.37 1.23; H3 -1.17 0.40 1.97; C4 -1.28 -1.76 1.40; C5 -2.53 -1.93 2.15; H6 -2.73 -1.20 2.95; C7 -3.25 -3.18 2.31; O8 -3.37 -4.08 1.43; C9 -3.97 -3.42 3.61; H10 -4.55 -2.51 3.82; H11 -3.21 -3.47 4.41; C12 -4.86 -4.66 3.62; H13 -5.38 -4.75 4.58; H14 -5.62 -4.60 2.82; H15 -4.28 -5.57 3.44; Ir(s) -1.31 0.57 -1.37; Ir(s) 0.83 -1.21 -1.24; Ir(s) 1.18 1.43 -0.59; Ir(s) -2.84 -1.12 0.11; Ir(s) -0.54 -3.08 0.08; Ir(s) -3.06 -3.78 -0.64"}, "run_times": ["a search for a fragment's poses with the learned potential PET-MAD (87 atoms): 1,756 s on 16 vCPUs (Intel Xeon).", "relaxations with a learned potential, and not DFT (87 atoms): 42 s on one shared H100.", "rev-vdW-DF2 relaxation of a slab, 6 runs (72 to 87 atoms): 37 to 1,054 s each on 16 vCPUs (AMD EPYC, Intel Xeon).", "rev-vdW-DF2 single point on a slab, with a search for lower electronic states, 4 runs (72 to 87 atoms): 43 to 546 s each on 16 vCPUs (AMD EPYC).", "r²SCAN+rVV10 single point on a slab, with a search for lower electronic states, 2 runs (72 to 87 atoms): 178 to 302 s each on 16 vCPUs (AMD EPYC).", "optB88-vdW single point on a slab, with a search for lower electronic states, 2 runs (72 to 87 atoms): 76 to 91 s each on 16 vCPUs (AMD EPYC, Intel Xeon).", "RPBE single point on a slab, with a search for lower electronic states, 2 runs (72 to 87 atoms): 53 to 105 s each on 16 vCPUs (AMD EPYC, Intel Xeon).", "rev-vdW-DF2 force constants of an adsorbate by finite differences in the DFT code, 3 runs (87 atoms): 619 to 1,329 s each on 16 vCPUs (AMD EPYC, Intel Xeon)."]}